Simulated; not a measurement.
{"series": "recombinative desorption, as the site's atoms change (reaction: H* + H* → H₂(g); crystal: GaAs; face: (110); cover of the other sites: none; site: two bonded surface atoms)", "what_changes": "the site's atoms", "about": "These values are gathered from the members' own records, and the series may have further members that aren't given here. A pair of members is compared in the methods that have both. The methods disagree on it if two put it in opposite orders, each by more than any stated margin, and it's otherwise too close to tell if one is within that margin. Signs are counted likewise. A percentage is null where the mean size is within the margin. Agreement between methods doesn't show that they're right.", "quantities": [{"quantity": "the barrier from the lowest earlier minimum on the surface to the saddle, in eV", "methods_and_checks": ["Plane-wave PAW DFT on slabs in the DFT code, with no zero-point terms. A learned potential proposed the structures, r²SCAN+rVV10 converged them, and any other method is a single point on those. This sort of step missed our check against measurements. Against 6 measured barriers to the desorption of H₂ from Si, Ge and diamond, and of HCl and HBr from Ge, with zero-point terms added and the lowest of our mechanisms for each, r²SCAN+rVV10 was off by 0.33 eV on average (15% of their mean size), and too high in 4. On the same structures the error was 0.34 eV (15%) in HSE06-D3(BJ), 0.43 eV (19%) in rev-vdW-DF2, 0.49 eV (21%) in RPBE. Of 8 differences over 0.3 eV between those cases, r²SCAN+rVV10 had the right sign in 8, and was off by 0.63 eV (39%) on average. Most of the references rest on desorption peaks with an assumed prefactor, and are uncertain by about 15%. The largest misses, on diamond, are each for one mechanism. RPBE has no dispersion term, so can put a state that dispersion binds, as it does a large adsorbed molecule, far too high. The methods' agreement is therefore also counted without it."], "members": [{"member": "at two bonded surface atoms (Al–H and As–H)", "note": "Its own record lists a doubt.", "r²SCAN+rVV10": 1.23, "HSE06-D3(BJ)": 1.31, "rev-vdW-DF2": 1.15, "RPBE": 1.13, "ωB97M-V": 1.51}, {"member": "at two bonded surface atoms (Ga–H and As–H)", "note": "Its own record lists a doubt.", "r²SCAN+rVV10": 1.38, "HSE06-D3(BJ)": 1.45, "rev-vdW-DF2": 1.28, "RPBE": 1.28, "ωB97M-V": 1.64}, {"member": "at two bonded surface atoms (Ga–H and Bi–H)", "r²SCAN+rVV10": 0.68, "HSE06-D3(BJ)": 0.75, "rev-vdW-DF2": 0.62, "RPBE": 0.6, "ωB97M-V": 0.95}, {"member": "at two bonded surface atoms (Ga–H and N–H)", "r²SCAN+rVV10": 1.96, "HSE06-D3(BJ)": 2.03, "rev-vdW-DF2": 1.89, "RPBE": 1.93, "ωB97M-V": 2.21}, {"member": "at two bonded surface atoms (Ga–H and P–H)", "note": "Its own record lists a doubt.", "r²SCAN+rVV10": 1.7, "HSE06-D3(BJ)": 1.77, "rev-vdW-DF2": 1.63, "RPBE": 1.62, "ωB97M-V": 1.96}, {"member": "at two bonded surface atoms (Ga–H and Sb–H)", "r²SCAN+rVV10": 1.06, "HSE06-D3(BJ)": 1.14, "rev-vdW-DF2": 0.97, "RPBE": 0.96, "ωB97M-V": 1.34}, {"member": "at two bonded surface atoms (In–H and As–H)", "note": "Its own record lists a doubt.", "r²SCAN+rVV10": 1.44, "HSE06-D3(BJ)": 1.51, "rev-vdW-DF2": 1.33, "RPBE": 1.34, "ωB97M-V": 1.74}], "agreement": {"margin": 0.03, "all methods but RPBE": {"on_each_member's_sign": {"agree": 7, "disagree": 0}, "on_each_pair's_order": {"agree": 21, "disagree": 0}}, "all methods": {"on_each_member's_sign": {"agree": 7, "disagree": 0}, "on_each_pair's_order": {"agree": 21, "disagree": 0}}, "HSE06-D3(BJ) against r²SCAN+rVV10": {"on_each_member's_sign": {"agree": 7, "disagree": 0}, "on_each_pair's_order": {"agree": 21, "disagree": 0}, "mean_difference": 0.0729, "mean_absolute_difference_as_percent_of_the_mean_size": 5.4, "mean_absolute_difference_in_changes_between_members_as_percent_of_their_mean_size": 0.9}, "rev-vdW-DF2 against r²SCAN+rVV10": {"on_each_member's_sign": {"agree": 7, "disagree": 0}, "on_each_pair's_order": {"agree": 21, "disagree": 0}, "mean_difference": -0.0829, "mean_absolute_difference_as_percent_of_the_mean_size": 6.1, "mean_absolute_difference_in_changes_between_members_as_percent_of_their_mean_size": 4.3}, "ωB97M-V against r²SCAN+rVV10": {"on_each_member's_sign": {"agree": 7, "disagree": 0}, "on_each_pair's_order": {"agree": 21, "disagree": 0}, "mean_difference": 0.271, "mean_absolute_difference_as_percent_of_the_mean_size": 20.1, "mean_absolute_difference_in_changes_between_members_as_percent_of_their_mean_size": 3.9}, "RPBE against r²SCAN+rVV10": {"on_each_member's_sign": {"agree": 7, "disagree": 0}, "on_each_pair's_order": {"agree": 21, "disagree": 0}, "mean_difference": -0.0843, "mean_absolute_difference_as_percent_of_the_mean_size": 6.2, "mean_absolute_difference_in_changes_between_members_as_percent_of_their_mean_size": 5.1}}}, {"quantity": "the largest rise on the whole way from the reactants to the products, any desorption included, in eV", "methods_and_checks": ["Plane-wave PAW DFT on slabs in the DFT code, with no zero-point terms. A learned potential proposed the structures, r²SCAN+rVV10 converged them, and any other method is a single point on those. This sort of step missed our check against measurements. Against 6 measured barriers to the desorption of H₂ from Si, Ge and diamond, and of HCl and HBr from Ge, with zero-point terms added and the lowest of our mechanisms for each, r²SCAN+rVV10 was off by 0.33 eV on average (15% of their mean size), and too high in 4. On the same structures the error was 0.34 eV (15%) in HSE06-D3(BJ), 0.43 eV (19%) in rev-vdW-DF2, 0.49 eV (21%) in RPBE. Of 8 differences over 0.3 eV between those cases, r²SCAN+rVV10 had the right sign in 8, and was off by 0.63 eV (39%) on average. Most of the references rest on desorption peaks with an assumed prefactor, and are uncertain by about 15%. The largest misses, on diamond, are each for one mechanism. RPBE has no dispersion term, so can put a state that dispersion binds, as it does a large adsorbed molecule, far too high. The methods' agreement is therefore also counted without it."], "members": [{"member": "at two bonded surface atoms (Al–H and As–H)", "note": "Its own record lists a doubt.", "r²SCAN+rVV10": 1.23, "HSE06-D3(BJ)": 1.31, "rev-vdW-DF2": 1.15, "RPBE": 1.13, "ωB97M-V": 1.51}, {"member": "at two bonded surface atoms (Ga–H and As–H)", "note": "Its own record lists a doubt.", "r²SCAN+rVV10": 1.38, "HSE06-D3(BJ)": 1.45, "rev-vdW-DF2": 1.28, "RPBE": 1.28, "ωB97M-V": 1.64}, {"member": "at two bonded surface atoms (Ga–H and Bi–H)", "r²SCAN+rVV10": 0.68, "HSE06-D3(BJ)": 0.75, "rev-vdW-DF2": 0.62, "RPBE": 0.6, "ωB97M-V": 0.95}, {"member": "at two bonded surface atoms (Ga–H and N–H)", "r²SCAN+rVV10": 1.96, "HSE06-D3(BJ)": 2.03, "rev-vdW-DF2": 1.89, "RPBE": 1.93, "ωB97M-V": 2.21}, {"member": "at two bonded surface atoms (Ga–H and P–H)", "note": "Its own record lists a doubt.", "r²SCAN+rVV10": 1.7, "HSE06-D3(BJ)": 1.77, "rev-vdW-DF2": 1.63, "RPBE": 1.62, "ωB97M-V": 1.96}, {"member": "at two bonded surface atoms (Ga–H and Sb–H)", "r²SCAN+rVV10": 1.06, "HSE06-D3(BJ)": 1.14, "rev-vdW-DF2": 0.97, "RPBE": 0.96, "ωB97M-V": 1.34}, {"member": "at two bonded surface atoms (In–H and As–H)", "note": "Its own record lists a doubt.", "r²SCAN+rVV10": 1.44, "HSE06-D3(BJ)": 1.51, "rev-vdW-DF2": 1.33, "RPBE": 1.34, "ωB97M-V": 1.74}], "agreement": {"margin": 0.03, "all methods but RPBE": {"on_each_member's_sign": {"agree": 7, "disagree": 0}, "on_each_pair's_order": {"agree": 21, "disagree": 0}}, "all methods": {"on_each_member's_sign": {"agree": 7, "disagree": 0}, "on_each_pair's_order": {"agree": 21, "disagree": 0}}, "HSE06-D3(BJ) against r²SCAN+rVV10": {"on_each_member's_sign": {"agree": 7, "disagree": 0}, "on_each_pair's_order": {"agree": 21, "disagree": 0}, "mean_difference": 0.0729, "mean_absolute_difference_as_percent_of_the_mean_size": 5.4, "mean_absolute_difference_in_changes_between_members_as_percent_of_their_mean_size": 0.9}, "rev-vdW-DF2 against r²SCAN+rVV10": {"on_each_member's_sign": {"agree": 7, "disagree": 0}, "on_each_pair's_order": {"agree": 21, "disagree": 0}, "mean_difference": -0.0829, "mean_absolute_difference_as_percent_of_the_mean_size": 6.1, "mean_absolute_difference_in_changes_between_members_as_percent_of_their_mean_size": 4.3}, "ωB97M-V against r²SCAN+rVV10": {"on_each_member's_sign": {"agree": 7, "disagree": 0}, "on_each_pair's_order": {"agree": 21, "disagree": 0}, "mean_difference": 0.271, "mean_absolute_difference_as_percent_of_the_mean_size": 20.1, "mean_absolute_difference_in_changes_between_members_as_percent_of_their_mean_size": 3.9}, "RPBE against r²SCAN+rVV10": {"on_each_member's_sign": {"agree": 7, "disagree": 0}, "on_each_pair's_order": {"agree": 21, "disagree": 0}, "mean_difference": -0.0843, "mean_absolute_difference_as_percent_of_the_mean_size": 6.2, "mean_absolute_difference_in_changes_between_members_as_percent_of_their_mean_size": 5.1}}}, {"quantity": "the reaction energy, in eV", "methods_and_checks": ["Plane-wave PAW DFT on slabs in the DFT code, with no zero-point terms. A learned potential proposed the structures, r²SCAN+rVV10 converged them, and any other method is a single point on those. This sort of step missed our check against measurements. Against 6 measured barriers to the desorption of H₂ from Si, Ge and diamond, and of HCl and HBr from Ge, with zero-point terms added and the lowest of our mechanisms for each, r²SCAN+rVV10 was off by 0.33 eV on average (15% of their mean size), and too high in 4. On the same structures the error was 0.34 eV (15%) in HSE06-D3(BJ), 0.43 eV (19%) in rev-vdW-DF2, 0.49 eV (21%) in RPBE. Of 8 differences over 0.3 eV between those cases, r²SCAN+rVV10 had the right sign in 8, and was off by 0.63 eV (39%) on average. Most of the references rest on desorption peaks with an assumed prefactor, and are uncertain by about 15%. The largest misses, on diamond, are each for one mechanism. RPBE has no dispersion term, so can put a state that dispersion binds, as it does a large adsorbed molecule, far too high. The methods' agreement is therefore also counted without it."], "members": [{"member": "at two bonded surface atoms (Al–H and As–H)", "note": "Its own record lists a doubt.", "r²SCAN+rVV10": 0.3, "HSE06-D3(BJ)": 0.35, "rev-vdW-DF2": 0.17, "RPBE": 0.0, "ωB97M-V": 0.36}, {"member": "at two bonded surface atoms (Ga–H and As–H)", "note": "Its own record lists a doubt.", "r²SCAN+rVV10": 0.17, "HSE06-D3(BJ)": 0.22, "rev-vdW-DF2": 0.0, "RPBE": -0.18, "ωB97M-V": 0.23}, {"member": "at two bonded surface atoms (Ga–H and Bi–H)", "r²SCAN+rVV10": -0.46, "HSE06-D3(BJ)": -0.42, "rev-vdW-DF2": -0.6, "RPBE": -0.8, "ωB97M-V": -0.39}, {"member": "at two bonded surface atoms (Ga–H and N–H)", "r²SCAN+rVV10": 1.18, "HSE06-D3(BJ)": 1.27, "rev-vdW-DF2": 1.02, "RPBE": 0.89, "ωB97M-V": 1.29}, {"member": "at two bonded surface atoms (Ga–H and P–H)", "note": "Its own record lists a doubt.", "r²SCAN+rVV10": 0.51, "HSE06-D3(BJ)": 0.55, "rev-vdW-DF2": 0.35, "RPBE": 0.18, "ωB97M-V": 0.56}, {"member": "at two bonded surface atoms (Ga–H and Sb–H)", "r²SCAN+rVV10": -0.11, "HSE06-D3(BJ)": -0.05, "rev-vdW-DF2": -0.27, "RPBE": -0.45, "ωB97M-V": -0.03}, {"member": "at two bonded surface atoms (In–H and As–H)", "note": "Its own record lists a doubt.", "r²SCAN+rVV10": -0.01, "HSE06-D3(BJ)": 0.04, "rev-vdW-DF2": -0.16, "RPBE": -0.32, "ωB97M-V": 0.09}], "agreement": {"margin": 0.03, "all methods but RPBE": {"on_each_member's_sign": {"agree": 4, "disagree": 1, "too_close_to_tell": 2}, "on_each_pair's_order": {"agree": 21, "disagree": 0}}, "all methods": {"on_each_member's_sign": {"agree": 3, "disagree": 2, "too_close_to_tell": 2}, "on_each_pair's_order": {"agree": 21, "disagree": 0}}, "HSE06-D3(BJ) against r²SCAN+rVV10": {"on_each_member's_sign": {"agree": 6, "disagree": 0, "too_close_to_tell": 1}, "on_each_pair's_order": {"agree": 21, "disagree": 0}, "mean_difference": 0.0543, "mean_absolute_difference_as_percent_of_the_mean_size": 13.9, "mean_absolute_difference_in_changes_between_members_as_percent_of_their_mean_size": 2.9}, "rev-vdW-DF2 against r²SCAN+rVV10": {"on_each_member's_sign": {"agree": 5, "disagree": 0, "too_close_to_tell": 2}, "on_each_pair's_order": {"agree": 21, "disagree": 0}, "mean_difference": -0.153, "mean_absolute_difference_as_percent_of_the_mean_size": 39.1, "mean_absolute_difference_in_changes_between_members_as_percent_of_their_mean_size": 2.6}, "ωB97M-V against r²SCAN+rVV10": {"on_each_member's_sign": {"agree": 5, "disagree": 0, "too_close_to_tell": 2}, "on_each_pair's_order": {"agree": 21, "disagree": 0}, "mean_difference": 0.0757, "mean_absolute_difference_as_percent_of_the_mean_size": 19.3, "mean_absolute_difference_in_changes_between_members_as_percent_of_their_mean_size": 4.3}, "RPBE against r²SCAN+rVV10": {"on_each_member's_sign": {"agree": 4, "disagree": 1, "too_close_to_tell": 2}, "on_each_pair's_order": {"agree": 21, "disagree": 0}, "mean_difference": -0.323, "mean_absolute_difference_as_percent_of_the_mean_size": 82.5, "mean_absolute_difference_in_changes_between_members_as_percent_of_their_mean_size": 4.5}}}]}